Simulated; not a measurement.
{"formula": "K3Cu2HP4O14", "space_group": "P-1", "property": "refractive index and optical absorption", "method": {"name": "r²SCAN by independent particles, moved to HSE06's gap, without excitons, local fields, phonons or spin–orbit coupling", "program": "dft", "known_error": "We have no test on magnets, and in our tests on 54 other crystals with direct gaps over 1.2 eV, it missed the refractive index measured below the gap by 3% on average."}, "notes": ["The onsets share the error of HSE06's gap. In our tests on nine magnetic oxides of copper, HSE06's gap was always wider than the measured one, by 1.4 eV on average.", "The remaining notes are on the crystal's structure and ground state.", "r²SCAN can choose the wrong magnetic order, or give one to a crystal that really has none."], "caution": "Some of these results are doubtful; see the notes after them.", "values": {"refractive_index_at_long_wavelengths": 1.58, "electronic_permittivity": 2.48, "refractive_index_at_589_nm": 1.59, "refractive_index_at_589_nm_by_polarisation": {"at 51° from b": 1.54, "at 38° from c": 1.58, "at 4° from a": 1.65}, "birefringence_at_long_wavelengths": 0.098, "birefringence_at_589_nm": 0.112, "abbe_number": 48, "onset_of_direct_absorption_at_1_per_μm_eV": 4.45, "onset_above_band_gap_eV": 0.04, "onset_of_direct_absorption_at_10_per_μm_eV": 4.75, "direct_absorption_at_589_nm_per_μm": 0, "efficiency_of_an_ideal_solar_cell_0.5_μm_thick_by_direct_absorption_percent": 0.0}, "structure": {"cell": {"a": 5.263, "b": 5.542, "c": 12.717, "alpha": 90.64, "beta": 100.43, "gamma": 117.07}, "sites": [["K", "1a", 0, 0, 0], ["K", "2i", 0.204, 0.852, 0.5637], ["Cu", "2i", 0.0249, 0.7676, 0.2798], ["H", "1e", 0.5, 0.5, 0], ["P", "2i", 0.412, 0.466, 0.3411], ["P", "2i", 0.4386, 0.7055, 0.1484], ["O", "2i", 0.2357, 0.1171, 0.8094], ["O", "2i", 0.2539, 0.378, 0.6232], ["O", "2i", 0.255, 0.8389, 0.1696], ["O", "2i", 0.2694, 0.6353, 0.3733], ["O", "2i", 0.2865, 0.1846, 0.3765], ["O", "2i", 0.3438, 0.4339, 0.2106], ["O", "2i", 0.3646, 0.6025, 0.0293]], "relaxed_in": "r²SCAN", "starting_structure": "a calculated one from the Materials Project"}, "ground_state": {"method": "r²SCAN", "program": "dft", "energy_above_hull_meV_per_atom": 0, "magnetic_order": "antiferromagnetic"}, "notes_on_the_results": {"notes": ["Every transition is moved up by 2.63 eV, which makes the least direct gap 4.45 eV, as in HSE06. The band gap in HSE06 is 4.41 eV, and without phonons nothing is absorbed between the two.", "The transition across r²SCAN's least direct gap is weak: its Kane energy 2|p|²/m is 0.03 eV, as a mean over polarisations. That is summed over the 2 transitions within about 0.03 eV of the lowest. No transition at that point up to 3.0 eV higher has a mean Kane energy of 1 eV.", "Some polarisation reaches 1 per μm at 4.45 eV, and each has done so by 4.79 eV. But they don't all reach it at once until 5.01 eV.", "Up to 11 eV, the mean ε₂, smoothed, has peaks of 0.90 at 4.8 eV, 0.93 at 6.4 eV and 0.71 at 8.8 eV.", "The shift exceeds the gap that it corrects, so the strength of the absorption near the edge is uncertain. Where that absorption is strong, the index is uncertain too, even at long wavelengths. In a magnet one shift for all transitions is crude, and those within an ion's own shell, which colour many such crystals, are missing. Local fields, which are strong in a molecule or a molecular ion, would lower the index most along its bonds, and can halve the birefringence.", "The remaining notes are on the crystal's structure and ground state.", "Without a U, the gap in r²SCAN of a compound with moments on an open d shell can be several times too narrow."]}, "run_times": {"this_property": ["HSE06 single point with band energies (48 atoms, 12 k-points, bands at 5 k-points, spin-polarised): 1.7 min on 32 vCPUs (AMD EPYC).", "r²SCAN single point with independent-particle optics, 2 runs (48 atoms, 80 k-points, spin-polarised): 3.1 min (1 k-point for the optics, 67 empty bands) and 82 min (140 empty bands) on 16 vCPUs (AMD EPYC).", "Together these used 24 vCPU-hours."]}}